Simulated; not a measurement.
{"step": "Rh(acac)* + H* → Rh* + Hacac*", "abbreviations": {"Hacac": "acetylacetone (enol), C5H8O2", "acac": "acetylacetonate, C5H7O2"}, "face": "RhAl(110)", "about": "Part of a network of reactions for the thermal atomic layer deposition of RhAl on itself. The slab was cut from the crystal at rev-vdW-DF2's lattice (a = 2.990 Å), and is 6.4 Å thick, with its lowest 50% of atoms held and Al and Rh outermost. In rev-vdW-DF2 it had the lowest surface energy of 8 endings of 5 low-index faces that aren't polar, each in its smallest cell, at chemical potentials midway between those of the film's equilibria with its two neighbouring solids. In rev-vdW-DF2's tests of this slab with Cl, CO and an adatom, a finer k-mesh than the energies' moved an energy of adsorption by up to 0.04 eV (2.3%), a wider cell (where the site was the same) by 0.009 eV (0.5%), and more held layers by 0.06 eV (3.7%), where the percentages are of those energies' mean size.", "method": "Plane-wave PAW DFT in our DFT code. rev-vdW-DF2 made the structures and vibrations, from starts that learned potentials proposed, and r²SCAN+rVV10, optB88-vdW and RPBE are single points on those structures. optB88-vdW is close kin to rev-vdW-DF2, so their agreement shows little, and RPBE has no dispersion, so it binds large fragments too weakly. A star marks what is adsorbed. Each fragment is alone in its cell on a clean face, where a film that grows is crowded and rough. Energies are electronic, with no zero-point energy unless they say so. The slab is Al32Rh32, with its lowest 32 atoms held, in a cell of 1.01 nm² by 25 Å, with a dipole correction. Its k-mesh is 2×2 shifted for structures and 3×3 for energies, which are extrapolated from a Gaussian smearing of 0.2 eV. Each energy had a search for lower electronic states. rev-vdW-DF2's also tested for a magnet, and the other methods have spin only where it found one. Wavenumbers are with the slab held still, so by the reduced mass the stretch of a bond to one of its atoms is too low, by up to about half where that atom is much the lighter. Reactants and products are each at their lowest found, and apart, from runs that aren't among those timed here. Atoms count as bonded within 1.22 times the sum of their covalent radii plus 0.1 Å, and hollows of different stacking aren't told apart.", "search": "The learned potential PET-MAD began 32 scans, and refined the lowest, which it also tried at 24 other places. Another learned potential climbed from 32 copies of the lowest tops. DFT tried 3 of the lowest paths, and a lower one may exist. Moves between sites and conformers are taken to be faster than the step. One calculator jumped between all these structures, which is the likely cause of any warning on its trajectory's energy.", "known_errors": ["Against 15 barriers of small molecules on Ru, Rh, Ir and NiAl, derived from measurements (three are those of functionals that match molecular beams, one of them RPBE), the mean absolute error was 0.41 eV (46% of the mean size) in rev-vdW-DF2, 0.50 (55%) in r²SCAN+rVV10, 0.35 (39%) in optB88-vdW and 0.16 (18%) in RPBE. On average rev-vdW-DF2 put the 7 from the gas 0.56 eV (77%) too low, the 5 splittings on the surface 0.29 eV (31%) too low and the 3 recombinations 0.28 eV (22%) too high. In rev-vdW-DF2, 29 differences between them of over 0.2 eV (0.87 on average) were 58% off, and 86% had the right sign. So rev-vdW-DF2 missed our pass mark (0.2 eV and 25%, with differences under 50% off and 85% right in sign). RPBE met it. Trends between faces are barely tested. No measured case had a halogen, a precursor or a large ligand, or was on Mo or a silicide.", "In all 26 whole reactions that were checked against tabulated enthalpies (of metal halides, carbonyls and RuO₄), all four methods put the way from the gaseous precursor to the film too far uphill, by a mean 1.6 to 1.9 eV a molecule (47% to 57% of the mean size). Their spread doesn't show this error, and how it's shared among the steps is unknown.", "A random 162 steps were searched again on PET-MAD alone, about three times as hard and from another seed. In rev-vdW-DF2 its top was over 0.1 eV lower (about 14% of a typical barrier) in 24, and that much higher in 11. Only 10 of the lower ones were converged saddles that lead to the products, and those were at most 0.5 eV lower.", "As a test of the program alone, VASP made r²SCAN+rVV10 single points on the same structures for 1099 steps of smaller fragments without spin. Its barriers differed from our DFT code's by a mean 0.004 eV (0.6% of their mean size), and by at most 0.03."], "top_above_the_reactants_eV": {"rev-vdW-DF2": 1.74, "r²SCAN+rVV10": 2.06, "optB88-vdW": 1.65, "RPBE": 1.2, "range": "0.86 eV, 52% of their mean size (0.41 eV without RPBE)"}, "reaction_energy_eV": {"rev-vdW-DF2": 0.86, "r²SCAN+rVV10": 1.0, "optB88-vdW": 0.89, "RPBE": 0.86, "range": "0.14 eV, 16% of their mean size (0.14 eV without RPBE)", "signs": "agree"}, "rates": {"about": "By transition-state theory, at kT/h over the highest in free energy of the top and the two sides, with no tunnelling, diffusion or count of equivalent paths. Where two fragments meet, a constant is per site, and is to be multiplied by both coverages. The adsorbate's atoms vibrate harmonically on a rigid slab, with imaginary modes and those under 50 cm⁻¹ raised to that, which understates the entropy of what is loosely bound.", "°C": [200, 300, 400], "forward": {"rev-vdW-DF2_zero_point_change_to_the_top_eV": -0.02, "rev-vdW-DF2_prefactor_over_the_top_at_300_°C_per_s": "8.9e+13", "log10_rate_constant_per_s": {"rev-vdW-DF2": [-4.4, -1.2, 1.1], "r²SCAN+rVV10": [-7.8, -4.0, -1.2], "optB88-vdW": [-3.5, -0.4, 1.8], "RPBE": [1.0, 2.9, 4.3], "range": [8.8, 6.9, 5.5], "range_without_RPBE": [4.3, 3.6, 3.0]}}, "backward": {"rev-vdW-DF2_zero_point_change_to_the_top_eV": -0.18, "rev-vdW-DF2_prefactor_over_the_top_at_300_°C_per_s": "1.2e+15", "log10_rate_constant_per_s": {"rev-vdW-DF2": [7.5, 8.9, 10.0], "r²SCAN+rVV10": [5.7, 7.4, 8.7], "optB88-vdW": [8.8, 10.0, 10.9], "RPBE": [13.0, 13.1, 13.1], "range": [7.3, 5.7, 4.4], "range_without_RPBE": [3.1, 2.6, 2.2]}}}, "in_rev-vdW-DF2": {"apart": {"Rh(acac)*": "Rh to 2 Al and 2 Rh; O to 1 Al; O to 1 Al and 1 Rh", "H*": "H to 1 Al and 2 Rh", "Rh*": "Rh to 2 Al and 2 Rh", "Hacac*": "C to 1 Rh (×3); O to 1 Al (×2)"}, "along_the_path": {"before": {"eV_against_the_top_on_the_structures_mesh": -0.31, "parting_Rh1–C2_Å": 2.83, "forming_O7–H16_Å": 2.43, "bonded": "Rh to 2 Al and 2 Rh; O to 1 Al; H to 1 Rh"}, "top": {"eV_against_the_top_on_the_structures_mesh": 0.0, "parting_Rh1–C2_Å": 4.22, "forming_O7–H16_Å": 1.36, "bonded": "Rh to 2 Al and 2 Rh; O to 1 Al; H to 1 Rh"}, "after": {"eV_against_the_top_on_the_structures_mesh": -0.24, "parting_Rh1–C2_Å": 4.5, "forming_O7–H16_Å": 1.01, "bonded": "Rh to 2 Al and 2 Rh; O to 1 Al"}}, "at_the_top": {"bonds_to_the_slab_Å": {"Rh1–Al(s)": [2.32, 2.33], "Rh1–Rh(s)": [2.73, 2.81], "O15–Al(s)": [1.86], "H16–Rh(s)": [1.8]}, "own_bonds_Å": {"C2–C6": 1.5, "C6–O7": 1.28, "C6–C8": 1.42, "C8–C10": 1.4, "C10–C11": 1.5, "C10–O15": 1.3}, "bader_charge_e": -1.58, "bader_charges_e": {"Rh1": -1.04, "C2": 0.01, "C6": 0.77, "O7": -1.06, "C8": -0.12, "C10": 0.71, "C11": 0.01, "O15": -1.31}, "work_function_eV": {"clean": 5.05, "with_it": 4.2}, "d_band_centre_of_the_bonded_atoms_when_clean_eV": -1.61, "largest_move_of_a_slab_atom_Å": 0.29, "wavenumbers_cm-1": "866i 29 50 69 70 85 89 129 139 176 181 200 237 263 296 355 432 538 559 574 603 648 789 815 881 918 990 996 998 1012 1248 1316 1323 1347 1351 1395 1398 1421 1440 1474 1515 2894 2913 2994 2999 3015 3054 3068", "structure_Å": "Rh1 0.00 0.00 1.62; C2 -2.63 2.22 4.05; H3 -1.78 1.79 3.50; H4 -2.27 2.60 5.01; H5 -3.37 1.43 4.22; C6 -3.28 3.32 3.23; O7 -4.49 3.11 2.89; C8 -2.60 4.48 2.76; H9 -3.24 5.20 2.24; C10 -1.25 4.84 2.85; C11 -0.21 4.13 3.66; H12 -0.56 3.80 4.64; H13 0.13 3.24 3.09; H14 0.66 4.80 3.76; O15 -0.81 5.83 2.13; H16 -4.78 3.46 1.61; Al(s) 0.98 1.29 -0.05; Al(s) -0.89 -1.35 -0.05; Rh(s) -1.70 1.20 -0.15; Rh(s) 1.79 -1.25 -0.16; Al(s) -0.83 6.12 0.29; Rh(s) -5.13 3.64 -0.15"}}, "run_times": ["a search for a fragment's poses with the learned potential PET-MAD (79 atoms): 787 s on 16 vCPUs (Intel Xeon).", "a search for a step's saddles with the learned potential PET-MAD (80 atoms): 2,812 s on 16 vCPUs (Intel Xeon).", "rev-vdW-DF2 search for a saddle and its ends in our DFT code, with the learned potential PET-MAD choosing the steps, 3 runs (80 atoms): 366 to 9,467 s each on 16 vCPUs (Intel Xeon).", "rev-vdW-DF2 relaxation of a slab in our DFT code (64 atoms): 21 s on 16 vCPUs (AMD EPYC).", "rev-vdW-DF2 single point on a slab in our DFT code, with a search for lower electronic states, 3 runs (64 to 80 atoms): 12 to 205 s each on 16 vCPUs (AMD EPYC).", "r²SCAN+rVV10 single point on a slab in our DFT code, with a search for lower electronic states, 2 runs (64 to 80 atoms): 72 to 119 s each on 16 vCPUs (AMD EPYC).", "optB88-vdW single point on a slab in our DFT code, with a search for lower electronic states, 2 runs (64 to 80 atoms): 21 to 39 s each on 16 vCPUs (AMD EPYC).", "RPBE single point on a slab in our DFT code, with a search for lower electronic states, 2 runs (64 to 80 atoms): 18 to 25 s each on 16 vCPUs (AMD EPYC).", "searches for saddles and their ends with a learned potential, and not DFT (80 atoms): 9 s on one shared H100.", "rev-vdW-DF2 relaxation of a held top in our DFT code, with the learned potential PET-MAD choosing the steps (80 atoms): 96 s on 16 vCPUs (AMD EPYC).", "rev-vdW-DF2 force constants of an adsorbate by finite differences in our DFT code, 3 runs (80 atoms): 489 to 849 s each on 16 vCPUs (AMD EPYC, Intel Xeon)."]}